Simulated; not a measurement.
{"formula": "BaSr2Ir", "space_group": "Cm", "property": "electric field gradients and quadrupole couplings", "method": {"name": "r²SCAN+rVV10", "program": "dft", "known_error": "These runs use's own PAW data, which differ from the ground state's."}, "notes": ["The gradients are for atoms at rest. Vzz is the tensor's principal value of largest size. A coupling is the size of eQVzz/h, for the isotope's tabulated quadrupole moment Q (Stone, IAEA, INDC(NDS)-0833, 2021). A site's number counts its element's sites in the structure's order.", "Spin–orbit coupling is left out, which can move the gradients at and beside Ir. In our tests it moved some heavy elements' by next to nothing, and Bi's in Bi₂Se₃ by over half."], "caution": "Some of these results are doubtful; see the notes after them.", "values": {"sites": {"Ba": {"Vzz_1e21_V_per_m2": 2.25, "asymmetry": 0.23, "isotope": "137Ba", "quadrupole_coupling_size_MHz": 12.8, "highest_NQR_line_MHz": 6.47}, "Sr1": {"Vzz_1e21_V_per_m2": 4.62, "asymmetry": 0.41, "isotope": "87Sr", "quadrupole_coupling_size_MHz": 34.0, "highest_NQR_line_MHz": 5.6}, "Sr2": {"Vzz_1e21_V_per_m2": 4.05, "asymmetry": 0.24, "isotope": "87Sr", "quadrupole_coupling_size_MHz": 29.9, "highest_NQR_line_MHz": 4.96}, "Sr3": {"Vzz_1e21_V_per_m2": 3.91, "asymmetry": 0.41, "isotope": "87Sr", "quadrupole_coupling_size_MHz": 28.9, "highest_NQR_line_MHz": 4.74}, "Ir": {"Vzz_1e21_V_per_m2": -5.11, "asymmetry": 0.34, "Vzz_axis": "at 87° to its shortest bond (to Ba)", "isotope": "191Ir", "quadrupole_coupling_size_MHz": 101, "highest_NQR_line_MHz": 51.4}}}, "structure": {"cell": {"a": 7.562, "b": 13.028, "c": 7.183, "beta": 90.5}, "sites": [["Ba", "4b", 0, 0.1733, 0], ["Sr", "2a", 0.1861, 0, 0.457], ["Sr", "2a", 0.4772, 0, 0.0023], ["Sr", "4b", 0.154, 0.3264, 0.4548], ["Ir", "4b", 0.3278, 0.168, 0.2232]], "relaxed_in": "r²SCAN+rVV10", "starting_structure": "a calculated one from the Alexandria database"}, "ground_state": {"method": "r²SCAN+rVV10", "program": "dft", "energy_above_hull_meV_per_atom": 69, "magnetic_order": null}, "notes_on_the_results": {"notes": ["By Löwdin's projections in the DFT code, Ir's d orbitals hold 8.39 electrons, and dxy + dx²−y² − (dxz + dyz)/2 − dz² is −0.03, with z along the axis of Vzz. These counts move charge from anions to cations, so they compare only between sites with like neighbours, and to about 0.03 electron. A positive imbalance makes Vzz more positive, but uneven p orbitals, which aren't counted, often outweigh it.", "The gradient at Ir is less sure than the known error says.", "At Ba, Sr1, Sr2 and Sr3, a coarser mesh of k-points may change the gradient by up to a quarter, or by 0.04 × 10²¹ V/m² where it is small.", "The remaining notes are on the crystal's structure and ground state.", "Another structure of this formula, one from Alexandria in space group Cmcm, lies 27 meV per atom below the crystal."]}, "run_times": {"this_property": ["r²SCAN+rVV10 single point with electric field gradients (8 atoms, 1,152 k-points): 95 s on 16 vCPUs (Intel Xeon).", "r²SCAN+rVV10 single point with electric field gradients on a coarser k-mesh as a check (8 atoms, 576 k-points): 98 s on 4 vCPUs (Intel Xeon).", "r²SCAN+rVV10 single point (8 atoms, 256 k-points): 54 s on 16 vCPUs (Intel Xeon).", "Together these used 46 vCPU-minutes."]}}